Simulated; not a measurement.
{"formula": "Hg3ZrSe2Cl6", "space_group": "P-3m1", "property": "band gap", "method": {"name": "HSE06, without phonons or spin–orbit coupling, but for the values that name the coupling", "program": "dft", "known_error": "In our tests on 150 semiconductors to which it gave 1 to 4 eV, HSE06 missed the measured gap by 0.3 eV on average, and was up to about 1 eV too narrow in ionic ones."}, "notes": ["HSE06's band edges were sought on its k-mesh, at points where the ground state's bands lie at or near their edges, and where its own levels pointed to a narrower gap. So a place that symmetry doesn't fix is usually taken from those bands, and is only rough.", "The change that spin–orbit coupling makes to the gap is from HSE06 made self-consistent with it.", "Coordinates of k are in the reciprocal axes of the conventional cell."], "structure": {"cell": {"a": 7.59, "c": 6.862}, "sites": [["Hg", "3e", 0.5, 0, 0], ["Zr", "1b", 0, 0, 0.5], ["Se", "2d", "1/3", "2/3", 0.1825], ["Cl", "6i", 0.1553, 0.8447, 0.703]], "relaxed_in": "r²SCAN+rVV10", "starting_structure": "a calculated one from the Alexandria database"}, "values": {"band_gap_eV": 3.89, "gap_type": "indirect", "valence_top_at": "H", "conduction_bottom_at": "L", "least_direct_gap_eV": 4.07, "least_direct_gap_at": "near k = (0.46, 0.08, 0.5)", "band_gap_with_spin_orbit_eV": 3.87, "least_direct_gap_with_spin_orbit_eV": 4.04}, "ground_state": {"method": "r²SCAN+rVV10", "program": "dft", "energy_above_hull_meV_per_atom": 11, "band_gap_eV": 3.13, "band_gap_with_spin_orbit_eV": 3.11, "magnetic_order": "none"}, "notes_on_the_results": {"notes": ["At their nearest, the two edges' k-points lie 0.28 Å⁻¹ apart.", "The remaining notes are on the crystal's structure and ground state.", "The crystal lies 11 meV per atom above another structure of this formula, a measured one (COD 1534933) in space group P2_1/c."]}, "run_times": {"this_property": ["HSE06 single point with band energies, 2 runs (12 atoms, 18 k-points): 12 s (bands at 2 k-points) and 15 s (bands at 4 k-points) on 16 vCPUs (Intel Xeon).", "HSE06+SOC single point with band energies (12 atoms, 18 k-points, bands at 2 k-points): 2.3 min on 32 vCPUs (Intel Xeon).", "Together these used 81 vCPU-minutes."]}}